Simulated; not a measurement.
{"formula": "NaSi2N3", "space_group": "Cmc2_1", "property": "orbital make-up of the electronic states", "method": {"name": "r²SCAN, with Löwdin's projections of the states", "program": "our DFT code", "known_error": "In our tests on 61 crystals, our DFT code and VASP agreed within 0.05 eV on a centre and 1 point on a share nine times in ten, but another choice of orbitals often changes a share by 10 to 60% of itself, and typically moves a centre by 0.1 eV, or by 0.3 for an early metal's d and 0.7 for a metal's p."}, "notes": ["Our DFT code projects the states on free atoms' orbitals, made orthogonal by Löwdin's method, and our own script averages over energy, so counts and shares are approximate.", "A shell's centre is the mean energy of the middle 80% of its filled states, over all its element's atoms, and its marks are the means around their 10% and 90% points. Its count includes its share of the bonds, so a formally empty shell has one too.", "What a shell has below the lowest energy that is counted, as in the 2s bands of N, O and F, is left out, so its count can be short.", "Energies are from the valence-band top, and states are counted down to −12 eV. A shell may have gaps between its marks, so its centre is a mean and needn't be a level. Weight in a distant band can pull a mark far out, and the centre too.", "The shares of the highest filled and the lowest empty state are means over any states that are degenerate with them. Those within 0.3 eV can differ, since a flatter band nearby can outweigh that state.", "The remaining notes are on the crystal's structure and ground state.", "The gap in r²SCAN is typically 20 to 30% too narrow, by our tests."], "caution": "Some of these results are doubtful; see the notes after them.", "structure": {"cell": {"a": 9.453, "b": 5.489, "c": 4.875}, "sites": [["Na", "4a", 0, 0.1638, 0], ["Si", "8b", 0.1708, 0.3462, 0.4728], ["N", "4a", 0, 0.2735, 0.5152], ["N", "8b", 0.2192, 0.3747, 0.1253]], "relaxed_in": "r²SCAN", "starting_structure": "a calculated one from the Materials Project"}, "values": {"filled_shells": {"Si 3p": {"electrons_per_atom": 1.2, "centre_eV": -5.07, "lower_mark_eV": -7.6, "upper_mark_eV": -2.3}, "N 2p": {"electrons_per_atom": 4.6, "centre_eV": -3.45, "lower_mark_eV": -7.5, "upper_mark_eV": -0.8}}, "shares_within_0.3_eV_of_the_valence_band_top_percent": {"N 2p": 94, "Si 3p": 2, "the rest": 4}, "shares_within_0.3_eV_of_the_conduction_band_bottom_percent": {"N 2p": 3, "Si 3p": 1, "the rest": 97}, "shares_of_the_highest_filled_state_percent": {"N 2p": 95, "Si 3p": 1, "the rest": 4}, "shares_of_the_lowest_empty_state_percent": {"the rest": 100}}, "ground_state": {"method": "r²SCAN", "program": "our DFT code", "energy_above_hull_meV_per_atom": 0, "magnetic_order": "none"}, "notes_on_the_results": {"notes": ["The rest of the states lies in shells that aren't named, such as most elements' outer s, or in no orbital, as between the atoms. At the conduction-band bottom it is so large that the named shells are a poor description. Most metals' empty p shells aren't projected on, so their neighbours' counts and shares take in part of that weight."]}, "run_times": {"this_property": ["Our DFT code, r²SCAN single point with density of states (12 atoms, 180 k-points, 12×12×12 k-mesh for the density of states): 19 s on 16 vCPUs (AMD EPYC)."]}}